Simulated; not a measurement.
{"reaction": "LiCp + H2O → Li(OH) + CpH", "what": "Exchange of Cp in (cyclopentadienyl)lithium with H2O, in the gas", "ligands": {"Cp": "cyclopentadienyl", "OH": "hydroxo"}, "about": "Each species is calculated as one uncharged molecule in vacuum, in its lowest form found, whatever its form in a real solid, liquid or vapour. Molecules are chosen to fill series, and some have never been made.", "series": ["Exchange of Cp in MCp with H2O, in the gas", "Exchange of X in LiX with H2O, in the gas"], "method": {"program": "The DFT code, in Gaussian basis sets, with all electrons and scalar relativity (X2C).", "structures": "Shapes, conformers and spins were searched with the learned potential OrbMol-v2. The lowest few of each spin were then relaxed in PBE0-D3(BJ), which also gave the harmonic vibrations. That used x2c-TZVPPall on C and H, and the energies' basis on other atoms.", "energies": "Single points on those structures, each with a search for lower electronic states, in x2c-TZVPPall (quadruple zeta from K on) with added diffuse functions, and with no counterpoise correction. Open shells are unrestricted, and so is a singlet where that lowers it. Each species has the spin that is lowest in ωB97M-V, which is the main method. ωB97M(2) is a double hybrid.", "CCSD(T)": "On restricted Hartree–Fock orbitals, in x2c-TZVPPall, plus MP2's change on going to x2c-QZVPPall with added diffuse functions. Hf to Hg instead have cc-pwCVTZ-PP and cc-pwCVQZ-PP, with core potentials. The valence is correlated, with any shells just under it, and the rest is frozen. It isn't extrapolated to a complete basis.", "thermal_terms": "An ideal gas at 1 bar, of rigid rotors with PBE0-D3(BJ)'s unscaled harmonic vibrations. The entropy of modes under about 100 cm⁻¹ is damped by Grimme's formula. Only one conformer counts, so entropies and free energies of floppy molecules are rough. All the methods share these terms, and the spin–orbit shift.", "charges_and_bond_orders": "Intrinsic charges and spin populations come from the DFT code's own form of intrinsic atomic orbitals, and bond orders are Wiberg–Mayer indices in similar orbitals.", "spin_orbit_coupling": "Only degenerate radicals' first-order lowering is counted, from their PBE0 orbitals, or for a free atom from the DFT code's built-in PBE atom."}, "check_against_measurements": "This reaction counts as unchecked, as the check had too few cases like it. On 30 measured exchange enthalpies (nearly all the mean, per ligand, of replacing all of a centre's halides, methyls or hydrides with HF or water), ωB97M-V is off by a mean of 5 kJ/mol (11%), and passes the marks that were set beforehand.", "check_of_the_search": "Of 139 random reactions that were searched again, with 2.5 times the effort and other random starts, 0 of 263 species and 2 of 32 saddles came out over 4 kJ/mol lower. The largest fall in a barrier was 41 kJ/mol (13%). The reaction enthalpies moved by a mean of 0.1 kJ/mol (0.04%). That leaves out 1 whose repeat hadn't ended.", "products_less_reactants": {"enthalpy_at_298_K_kJ_per_mol": {"ωB97M-V": 83.5, "PBE0-D3(BJ)": 93.1, "r²SCAN-D4": 86.8, "ωB97M(2)": 84.5, "CCSD(T)": 79.0}, "agreement": "The 5 values agree on its sign. They span 14 kJ/mol, or 17% of ωB97M-V's.", "its_parts_kJ_per_mol": {"ωB97M-V electronic energy": 85.0, "spin–orbit shift": 0.0, "PBE0-D3(BJ) zero-point energy": -1.4, "heating to 298 K": 0.0}, "PBE0-D3(BJ)_entropy_at_298_K_J_per_mol_K": 23, "ωB97M-V_Gibbs_energy_at_1_bar_kJ_per_mol": {"298 K": 77, "500 K": 72, "700 K": 67}, "D3(BJ)_dispersion's_part_of_PBE0's_value_kJ_per_mol": 0.4}, "barrier": {"path": "One step, in the reactant's spin, in which one molecule of the co-reactant binds to the centre, and passes a hydrogen to the leaving ligand's donor atom. No other mechanism was searched, and one may be faster. Any complex of the two reactants isn't calculated here. Where a Lewis acid meets a base such as NH3 or H2O, the barrier from their complex can be higher by 100 kJ/mol or more.", "search": "It's the lowest found in 16 tries with the learned potential OrbMol-v2, refined in PBE0-D3(BJ). Only the potential's own saddle, which lies close by, was followed downhill to both sides.", "check_against_measurements": "This kind of step is unchecked, as the check had no such case. A check on 9 measured activation energies (of β-hydride elimination from alkyls of B, Al and Ga, and of the decay of SiH4, Si2H6 and GeH4) missed its marks, as only 5 gave a saddle in PBE0. With ωB97M-V added for such saddles, 9 of the same cases give one, and ωB97M-V is off by a mean of 10 kJ/mol (6.3%), and most on Si2H6, whose saddle lies under its products. Its changes between like molecules are 83% off, and too few are clear for a verdict.", "notes": ["In enthalpy the saddle lies below the separate products, so parting those takes more than this barrier."], "from_the_separate_reactants_to_the_saddle_without_tunnelling": {"enthalpy_at_298_K_kJ_per_mol": {"ωB97M-V": 41.7, "PBE0-D3(BJ)": 35.2, "r²SCAN-D4": 23.2, "ωB97M(2)": 42.5, "CCSD(T)": 38.2}, "agreement": "The 5 values agree on its sign. They span 19 kJ/mol, or 47% of ωB97M-V's.", "its_parts_kJ_per_mol": {"ωB97M-V electronic energy": 50.0, "spin–orbit shift": 0.0, "PBE0-D3(BJ) zero-point energy": -5.9, "heating to 298 K": -2.4}, "PBE0-D3(BJ)_entropy_at_298_K_J_per_mol_K": -115, "ωB97M-V_Gibbs_energy_at_1_bar_kJ_per_mol": {"298 K": 76, "500 K": 100, "700 K": 123}, "D3(BJ)_dispersion's_part_of_PBE0's_value_kJ_per_mol": -6.2}, "saddle_in_PBE0-D3(BJ)": {"imaginary_wavenumber_cm⁻¹": 436, "breaking": [{"bond": "O–H", "length_Å": 1.53, "order": 0.24}, {"bond": "Li–C", "length_Å": 2.465, "order": 0.0}], "forming": [{"bond": "C–H", "length_Å": 1.225, "order": 0.6}, {"bond": "Li–O", "length_Å": 1.698, "order": 0.19}], "moving_hydrogen's_intrinsic_charge_e": 0.26, "centre's_intrinsic_charge_e": 0.89, "atoms_Å": "Li 0.000 0.000 0.000; C 2.338 -0.075 0.776; C 2.380 0.072 -0.680; C 1.748 -0.992 -1.253; C 1.357 -1.914 -0.205; C 1.753 -1.400 0.994; H 3.188 0.244 1.376; H 2.779 0.932 -1.198; H 1.574 -1.138 -2.311; H 0.846 -2.855 -0.360; H 1.595 -1.847 1.965; O 0.020 1.246 1.153; H 1.446 0.690 1.120; H -0.178 2.095 1.534"}}, "rates": {"method": "Transition-state theory for this one path, with no tunnelling or recrossing, for a free precursor molecule in 100 Pa of the co-reactant. It's capped where the step or its reverse would outrun the collisions of hard spheres 5 Å across. Where the two bind by over about 90 kJ/mol, most of the precursor can be held as their complex, and reacts more slowly than this. It's the forward rate alone, in the high-pressure limit, so a small molecule at a reactor's pressure can be far slower, and a surface far faster. The rates aren't checked against measurements, and an error of 10 kJ/mol changes one 8-fold at 300 °C. The methods share their entropies, whose error can be tenfold too, and isn't in the spread.", "200 °C": {"log10_of_the_rate_per_s": {"ωB97M-V": -1.1, "PBE0-D3(BJ)": -2.1, "r²SCAN-D4": -1.4, "ωB97M(2)": -1.2, "CCSD(T)": -0.6}, "spread_across_methods_in_powers_of_ten": 1.6, "in_ωB97M-V": {"set_by": "the products' parting", "ΔH_kJ_per_mol": 84, "log10_of_the_prefactor_of_exp(−ΔH/RT)_per_s": 8.2}}, "300 °C": {"log10_of_the_rate_per_s": {"ωB97M-V": 0.2, "PBE0-D3(BJ)": -0.4, "r²SCAN-D4": 0.2, "ωB97M(2)": 0.1, "CCSD(T)": 0.5}, "spread_across_methods_in_powers_of_ten": 0.9, "in_ωB97M-V": {"set_by": "the saddle", "ΔH_kJ_per_mol": 43, "log10_of_the_prefactor_of_exp(−ΔH/RT)_per_s": 4.1}}, "400 °C": {"log10_of_the_rate_per_s": {"ωB97M-V": 0.8, "PBE0-D3(BJ)": 0.9, "r²SCAN-D4": 1.4, "ωB97M(2)": 0.7, "CCSD(T)": 1.1}, "spread_across_methods_in_powers_of_ten": 0.6, "in_ωB97M-V": {"set_by": "the saddle", "ΔH_kJ_per_mol": 44, "log10_of_the_prefactor_of_exp(−ΔH/RT)_per_s": 4.2}}}, "species": [{"species": "LiCp", "name": "(cyclopentadienyl)lithium", "formula": "C5H5Li", "spin": "singlet", "starts_relaxed": {"by the learned potential": 24, "by DFT, until clearly higher": 1}, "in_PBE0-D3(BJ)": {"bonds_to_the_centre": [{"ligand": "Cp", "count": 1, "binds": "by 5 of its 5 possible donor atoms", "distances_Å": {"Li–C": [2.085, 2.085, 2.086, 2.086, 2.086]}, "sum_of_those_bonds'_orders": 0.26, "ligand's_intrinsic_charge_e": -0.93}], "centre's_charge_e": {"intrinsic": 0.93, "Bader": 0.87}, "dipole_moment_D": 3.86, "highest_filled_level_eV": -6.04, "orbital_gap_eV": 5.28, "zero_point_energy_kJ_per_mol": 222.4, "entropy_at_298_K_J_per_mol_K": 272, "strongest_harmonic_infrared_bands_[cm⁻¹,km/mol]": [[434, 17], [574, 31], [791, 260], [1034, 62], [3239, 26]], "atoms_Å": "Li 0.000 0.000 0.000; C 1.981 0.216 0.618; C 1.860 0.587 -0.739; C 1.392 -0.535 -1.458; C 1.223 -1.599 -0.545; C 1.587 -1.134 0.738; H 2.335 0.848 1.420; H 2.107 1.552 -1.158; H 1.217 -0.578 -2.523; H 0.895 -2.599 -0.789; H 1.588 -1.718 1.648"}}, {"species": "H2O", "name": "water", "formula": "H2O", "smiles": "O", "spin": "singlet"}, {"species": "Li(OH)", "name": "hydroxolithium", "formula": "HLiO", "spin": "singlet", "starts_relaxed": {"by the learned potential": 8, "by DFT, until clearly higher": 3}, "in_PBE0-D3(BJ)": {"bonds_to_the_centre": [{"ligand": "OH", "count": 1, "distances_Å": {"Li–O": 1.579}, "bond_order": 0.28, "relaxed_force_constant_N_per_m": 267, "ligand's_intrinsic_charge_e": -0.94}], "centre's_charge_e": {"intrinsic": 0.94, "Bader": 0.91}, "dipole_moment_D": 4.5, "highest_filled_level_eV": -6.29, "orbital_gap_eV": 5.39, "zero_point_energy_kJ_per_mol": 33.9, "entropy_at_298_K_J_per_mol_K": 211, "strongest_harmonic_infrared_bands_[cm⁻¹,km/mol]": [[326, 271], [958, 176], [4064, 37]], "atoms_Å": "Li 0.000 0.000 0.000; O -0.217 1.065 -1.145; H -0.348 1.704 -1.832"}}, {"species": "CpH", "name": "cyclopentadiene", "formula": "C5H6", "smiles": "C1=CCC=C1", "spin": "singlet"}], "run_times": ["search over shapes, conformers and spins, with the learned potential OrbMol-v2, 4 runs (3 to 11 atoms): 13 to 27 s each on 4 vCPUs (AMD EPYC, Intel Xeon).", "PBE0-D3(BJ) relaxations and vibrations, in the DFT code, 4 runs (3 to 11 atoms): 7 to 82 s each on 4 vCPUs (AMD EPYC).", "single points in four functionals, with PBE0's charges and bond orders, in the DFT code, 5 runs (3 to 14 atoms): 13 to 110 s each on 4 vCPUs (AMD EPYC).", "CCSD(T) in a triple-zeta basis, and MP2 in a quadruple-zeta one, in the DFT code, 2 runs (11 to 14 atoms): 45 to 62 s each on 16 vCPUs (AMD EPYC, Intel Xeon).", "CCSD(T) in a triple-zeta basis, and MP2 in a quadruple-zeta one, in the DFT code, 2 runs (3 atoms): 3 to 8 s each on 4 vCPUs (AMD EPYC).", "CCSD(T) in a triple-zeta basis, and MP2 in a quadruple-zeta one, in the DFT code (11 atoms): 24 s on 8 vCPUs (AMD EPYC).", "search for the saddle point, with the learned potential OrbMol-v2 (14 atoms): 291 s on 4 vCPUs (AMD EPYC).", "PBE0-D3(BJ) saddle search and vibrations, in the DFT code (14 atoms): 90 s on 4 vCPUs (AMD EPYC)."]}